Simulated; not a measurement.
{"formula": "V12Rh3Ga", "space_group": "Pmmm", "property": "optical response and colour of a metal", "method": {"name": "r²SCAN", "program": "dft", "known_error": "In our tests on 21 metals, its reflectance near 633 nm missed the measured one by 4 percentage points in the median, but by 19 to 28 in copper, TiN and AuAl₂, and in an earlier test by 38 in VN."}, "notes": ["The spectrum is that of independent particles, without local fields or spin–orbit coupling. The free electrons' damping isn't calculated, but taken as 0.1 eV. The transitions between bands are smeared by 0.1 eV, and their lifetimes, which would smooth peaks and dips, are left out.", "A reflectance is a flat surface's at normal incidence, and the colour is that of its mirror reflection in daylight. They and ε are means over polarisations. The film is free-standing and has that mean ε, and the sunlight is AM1.5G. The sphere is far smaller than the wavelength, and a value for a range is a mean over photon energy. The dip is the lowest clear local minimum from 390 to 750 nm, and its place is only rough.", "The lowest plasmon is taken as the first energy at which ε₁ rises through zero with an ε₂ under 2, or under 5 if that zero is sharp. The strongest peak of energy loss can lie far higher. Over 8 eV ε₁ often grazes zero, so the plasmon can be many eV wide, and another zero could have counted. Its energy hasn't been tested against measurement."], "values": {"unscreened_plasma_energy_of_free_electrons_eV": 2.47, "least_unscreened_plasma_energy_over_polarisations_eV": 1.93, "polarisation_of_plasmon_and_onset": "along b", "lowest_plasmon_eV": 11.82, "interband_onset_eV": null, "reflectance_percent": {"450 nm": 61, "550 nm": 68, "633 nm": 69, "650 nm": 68}, "permittivity_at_633_nm": {"ε1": -9.9, "ε2": 40}, "dip_in_reflectance": {"wavelength_nm": 400, "reflectance_percent": 56}, "interband_ε2": {"0.5 eV": 115, "0.75 eV": 98, "1 eV": 72, "1.25 eV": 56, "1.5 eV": 49, "2 eV": 39, "3 eV": 18, "5 eV": 9.9}, "plasmonic_quality_−ε1/ε2_at_633_nm": 0.24, "colour_CIELAB": {"L*": 86, "a*": -2, "b*": 6, "C*": 6}, "sunlight_absorbed_by_an_opaque_piece_percent": 32, "daylight_through_a_10_nm_film_percent": 12, "width_of_hyperbolic_range_eV": 0.0, "absorption_of_a_small_sphere_in_water_um2_per_um3": {"400 to 700 nm": 11, "700 to 1350 nm": 2.7}, "mean_interband_ε2_from_800_to_2500_nm": 75}, "structure": {"cell": {"a": 4.735, "b": 4.745, "c": 9.516}, "sites": [["V", "2i", 0.2507, 0, 0], ["V", "2j", 0.2476, 0, 0.5], ["V", "2r", 0, 0.5, 0.1212], ["V", "2r", 0, 0.5, 0.3704], ["V", "4v", 0.5, 0.2497, 0.251], ["Rh", "1f", 0.5, 0.5, 0], ["Rh", "2q", 0, 0, 0.2478], ["Ga", "1h", 0.5, 0.5, 0.5]], "relaxed_in": "r²SCAN", "starting_structure": "a guess, made by putting other elements into another crystal's structure, and relaxing or resizing it with learned potentials"}, "ground_state": {"method": "r²SCAN", "program": "dft", "energy_above_hull_meV_per_atom": 5, "magnetic_order": "none"}, "notes_on_the_results": {"notes": ["The free electrons' plasma energy is 2.47 eV (2.6 along a, 2.8 along b and 1.9 along c). The plasmon is given for light polarised along b, where the crystal conducts best. That polarisation's ε₁ first rises through zero at 0.29 eV, but with an ε₂ of 168 that is too damped to count as a plasmon. The lowest zero that is sharp, or has little loss, is the plasmon at 11.82 eV.", "For light polarised along b, the ε₂ of the transitions between bands is already over 1 at 0.3 eV, the lowest energy that is looked at, so no onset is given. A clear window, in which it stays under 1 just above the plasmon, is looked for only where the plasmon lies under 5 eV.", "The absorption of a small sphere of it in water has no strong, clear peak between 0.5 and 5 eV, but rises to 48 μm² per μm³ by 5 eV. The sphere's plasmon needs ε₁ near −3.5 and a small ε₂.", "From 1.27 eV to 1.71 eV, ε₁ is negative for one polarisation and positive for another, and that is the widest of several such stretches. But to count as hyperbolic it has to be larger in size than ε₂ in both, and no such range is 0.05 eV wide. Within that stretch it comes nearest at 1.56 eV, where ε is 2.6 + 48i along a, −7.2 + 50i along b and −1.6 + 45i along c."]}, "run_times": {"this_property": ["r²SCAN single point with independent-particle optics (16 atoms, 294 k-points, 147-point k-mesh for the optics, 254 bands, k·p interpolation between the k-points): 6.9 min on 4 vCPUs (Intel Xeon)."]}}